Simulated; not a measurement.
{"formula": "Nb2C", "space_group": "Pnma", "property": "surface energy and work function", "of": {"face": "(0 0 1)", "termination": "half a plane of Nb, with C at 1.22 Å, C at 1.32 Å and 4 Nb at 2.52 Å beneath it as cut"}, "method": {"name": "r²SCAN on a slab", "program": "dft", "known_error": "In our r²SCAN tests, work functions were 0.2 eV too low on average and up to 0.7 (37 faces of 16 crystals), and five elements' mean surface energies within 21% of measurement; compounds' are untested."}, "notes": ["The surface stress is rough: in our test on one face of a metal, it went from 0.8 to 1.9 N/m with the mesh and the thickness.", "The cut leaves half of one plane on each side, and a face that ends in a whole plane can have very different values.", "The cut breaks 47.1 Nb–Nb (2.98 to 3.16 Å) and 5.9 Nb–C (2.25 Å) bonds per nm², for the two new faces together.", "The slab is bare and stoichiometric. A learned potential (PET-OMat) chose its cut and starting positions, from which r²SCAN relaxed it. A reconstruction may have been missed, and no other thickness was tried."], "values": {"surface_energy_J_per_m2": 3.21, "work_function_eV": 3.68, "tensile_surface_stress_averaged_over_directions_N_per_m": 1.9, "outer_atoms_move_out_from_slab_middle_A": {"Nb": -0.14}}, "structure": {"cell": {"a": 10.973, "b": 3.093, "c": 4.976}, "sites": [["Nb", "4c", 0.0461, 0.25, 0.246], ["Nb", "4c", 0.2033, 0.25, 0.7348], ["C", "4c", 0.3756, 0.25, 0.4902]], "relaxed_in": "r²SCAN", "starting_structure": "a calculated one from the Materials Project", "slab": {"atoms": 36, "thickness_A": 14.9, "surface_cell": {"a": 3.09, "b": 10.97, "gamma": 90.0}}}, "ground_state": {"method": "r²SCAN", "program": "dft", "energy_above_hull_meV_per_atom": 0, "magnetic_order": "none"}, "run_times": {"this_property": ["The learned potential PET-OMat, first guess at the structure, which DFT may not use (12 atoms): 12 s on 4 vCPUs (Intel Xeon).", "The learned potential PET-OMat, screening and relaxations of candidate slabs, 4 runs (at most 112 atoms): from 14 s (1 face) to 2.4 min (14 faces) on 16 vCPUs, summing to 4.2 min.", "r²SCAN relaxation in a fixed cell, 3 runs (cell with vacuum): from 35 s (12 atoms, 96 k-points, 5 steps) to 4.5 min (36 atoms, 48 k-points, 5 steps) on 16 vCPUs (AMD EPYC), summing to 7.8 min.", "r²SCAN single point, 6 runs: from 7 s (12 atoms, 1,188 k-points) to 1.8 min (36 atoms, 90 k-points, cell with vacuum) on 16 vCPUs (AMD EPYC), summing to 4.0 min.", "Together these used 4.3 vCPU-hours.", "These runs were for 3 cuts of its faces together."]}}